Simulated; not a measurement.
{"film": "amorphous In–Ga–Zn oxide (In:Ga:Zn = 1:4:1)", "defect": "one added H", "method": "Plane-wave PAW DFT in VASP 6.6.1, with the potentials In_d, Ga_d_GW, Zn, O and H, at 450 eV, in a periodic amorphous cell of about 72 metal atoms, made self-consistent at the one k-point (¼, ¼, ¼). Each run begins with a rough one in PBEsol, which in a charged cell gives a BRMIX warning, as it starts from neutral atoms. Every run is a single point at a structure that r²SCAN relaxed in our DFT code, in a cell that a learned potential had quenched. A defect's structure is a minimum from a search about one site. It needn't be the lowest there, nor its charge the stable one. The cell has one defect for about 100 O, and a uniform background cancels any charge. Its O are matched to the perfect film's by the least movement, which also names any vacant site, and a distance from the defect is from the nearest of that site and its H. r²SCAN and LAK are meta-GGAs, and HSE06 is a screened hybrid. A shift is a core electron's binding energy, as XPS sees it, less its element's mean in the perfect cell. An initial-state shift has no hole, and is that of the depth of r²SCAN's 1s level, for the metals too. A shift with the hole comes from the cost in total energy of taking an electron from one atom's O 1s, In 3d, Ga 2p or Zn 2p shell and out of the cell, while the valence electrons relax, without spin, and the atoms and the other core electrons are held. That cost less the 1s level's depth is set against its mean over eight O, or two atoms of that metal, drawn at random from the perfect cell, and the difference is added to the initial-state shift. A defect's cell is aligned with the perfect one on the levels of the half of the atoms that lie furthest from the defect. The atoms described are any hydroxyl's O, the nearest metal to any H on metal and, where electrons are trapped, the nearby metal or pair of metals whose spheres gain most s electrons in r²SCAN. Beside an H, those must also match the metals that hold the electrons in our DFT code. If that leaves no O or no metal, the most changed one is added, which is that within 4 Å whose 1s level the defect moves most, up or down. In, Ga and Zn count as bonded to O within 2.65, 2.35 and 2.5 Å, and to H within 2.45, 2.2 and 2.25, and H to O within 1.3.", "film's_making": "The film is modelled by 8 cubic, periodic and stoichiometric cells of 174 atoms, with no surface and no hydrogen of their own. A learned potential cooled each from a melt, at 10 K/ps from 1,900 to 700 K, at no pressure. r²SCAN relaxed the cells to zero pressure, though a cube keeps a shear stress of about 1 GPa, and aged them: it put a vacancy (neutral, and +2) or a proton at each O, or a hydride beside each metal atom, relaxed, undid that and relaxed again, and kept any form that was over 0.04 eV lower with no O–O or metal–metal bond. A wider search can still find lower ones. A sputtered or ALD film isn't made so, and its structure may differ.", "known_errors": "An initial-state shift can have the wrong sign beside a defect: in our first 450 or so defects, r²SCAN's hole added 0.4 to 1.0 eV at a hydroxyl, and took 0.3 to 1.0 eV from a metal with trapped electrons, 0.2 ± 0.1 from a hydride's metal and 0.1 ± 0.2 from an O beside a vacancy. Beside a charged defect that was alone, with no free carriers, the shifts would be roughly 0.2 eV higher for each positive charge and lower for each negative one, which can be 100% of them, and that isn't added. The few drawn atoms leave the zero of the shifts with a hole unsure by about 0.04 eV, or 8% of a shift of 0.5 eV. In five defects' cells, a cutoff of 600 eV or four k-points moved r²SCAN's shifts by at most 0.01 eV, or 2% of their mean size. Between gases, such shifts were within about 5% of those of PySCF with all electrons, though each metal had only two or three gases. No larger cell was tried, and no second code has repeated a film.", "lab_check": "Against hydroxyls' measured O 1s shifts in eight crystalline hydroxides and oxyhydroxides, r²SCAN's were 14% (0.16 eV) off on average, mostly too small, which passes our bar of 25%. LAK's and HSE06's were 12% off. In amorphous InGaZnO₄, ZnGa₂O₄ and ZnAl₂O₄, seven separations of O 1s from a metal's line, less the same in that metal's own oxide, were 92% (0.23 eV) off in r²SCAN, which misses that bar, though the sources themselves scatter by 0.1 to 0.3 eV. The shifts of metal–metal bonds in GaSe and InSe had the right sign and were 33% too small, but are too few for a test. No shift at a vacancy or a hydride was checked.", "series": "XPS shifts: added H atoms in amorphous In–Ga–Zn oxide (In:Ga:Zn = 1:4:1)", "cell": {"name": "cell 4, site 108", "atoms_with_no_defect": "In12 Ga48 Zn12 O102", "side_Å": 12.87, "film's_density_g/cm³": 5.53}, "charge": "−1", "hydrogen_is": "a hydroxyl", "atoms_within_4_Å_of_the_defect_or_described_below,_by_their_numbers_in_this_cell,_xyz_in_Å": "H 174: 0.00 0.00 0.00; O 103: 0.42 0.74 -0.49; O 158: -0.58 -1.14 0.88; Ga 27: 2.12 1.23 0.25; Zn 60: 0.14 -0.12 -2.47; Ga 21: -1.42 0.18 2.03; Ga 20: 1.02 -1.62 1.67; O 151: -1.50 -1.05 -1.82; Ga 40: -1.36 -2.26 -0.43; O 72: 2.37 -0.43 1.22; Zn 63: -0.67 2.64 0.24; O 164: -2.09 1.54 0.93; O 108: 0.03 1.14 2.67; O 93: 1.27 3.09 -0.12; O 86: 1.47 -1.65 -2.56; O 162: 0.61 1.73 -2.99; O 114: 3.25 0.94 -1.17; O 146: 0.29 -1.32 3.34; O 128: -0.17 -3.59 -0.73; O 169: -3.03 -0.68 2.11; Ga 54: -3.61 1.45 -0.13; O 79: 1.54 -3.32 1.44; Ga 22: 0.92 3.31 -1.99; In 4: -2.62 2.27 -2.39", "about_this_form": ["Its H is bonded as at charge +1, and metals nearby trap the two further electrons. Except in Ga-rich films with no In, such forms nearly always lie over their site's form at +1 in HSE06, even with the Fermi level at the conduction edge.", "The film doesn't go back once this defect is undone, so its changes include a lasting rearrangement."], "atoms": [{"line": "O 1s of atom 103", "is": "a hydroxyl's O", "neighbours_(and_how_many_O_each_metal_has)": "Ga at 1.92 Å (5 O), Zn at 2.17 Å (5 O), Zn at 2.31 Å (5 O); H at 0.984 Å", "from_the_defect_Å": 0.98, "in_the_perfect_film": "Ga at 1.78 Å (4 O), Ga at 1.91 Å (5 O), In at 2.15 Å (6 O)", "moved_from_there_Å": 3.72, "initial-state_shift_in_r²SCAN_eV": -0.09, "of_which_the_change_from_the_perfect_film_eV": 0.56, "shift_with_the_hole_eV": {"r²SCAN": 0.38, "LAK": 0.48, "HSE06": 0.38}}, {"line": "In 3d of atom 4", "is": "a metal with a share of the trapped electrons", "neighbours": "O at 2.03, 2.13 and 2.16 Å; nearest metal Ga at 2.59 Å", "from_the_defect_Å": 4.21, "in_the_perfect_film": "O at 2.07, 2.13, 2.15, 2.16, 2.31 and 2.48 Å; nearest metal Ga at 3.06 Å", "moved_from_there_Å": 1.02, "s_electrons_gained_in_r²SCAN": 0.15, "initial-state_shift_in_r²SCAN_eV": 0.19, "of_which_the_change_from_the_perfect_film_eV": 0.49, "shift_with_the_hole_eV": {"r²SCAN": -0.18, "LAK": -0.23, "HSE06": -0.19}}, {"line": "Ga 2p of atom 54", "is": "a metal with a share of the trapped electrons", "neighbours": "O at 1.86, 1.86 and 1.95 Å; nearest metal In at 2.59 Å", "from_the_defect_Å": 3.9, "in_the_perfect_film": "O at 1.78, 1.83, 1.84 and 1.90 Å; nearest metal Ga at 3.04 Å", "moved_from_there_Å": 0.08, "s_electrons_gained_in_r²SCAN": 0.1, "initial-state_shift_in_r²SCAN_eV": 0.25, "of_which_the_change_from_the_perfect_film_eV": 0.45, "shift_with_the_hole_eV": {"r²SCAN": -0.25, "LAK": -0.29, "HSE06": -0.25}}], "other_atoms_within_4_Å": {"columns": "the atom (and its neighbours), its distance from the defect in Å, its initial-state shift in r²SCAN, and the change in that from the perfect film, in eV", "rows": ["O 158 (Ga3) 1.55 0.37 0.12", "Ga 27 (5 O, was 4 O) 2.47 0.09 -0.38", "Zn 60 (5 O, was 4 O) 2.47 -0.39 -0.27", "Ga 21 (4 O, was 5 O) 2.48 0.11 0.25", "Ga 20 (4 O) 2.54 0.13 0.00", "O 151 (Ga2Zn) 2.58 0.04 0.42", "Ga 40 (4 O) 2.67 -0.35 0.23", "O 72 (Ga3) 2.70 0.21 -0.33", "Zn 63 (5 O, was 4 O) 2.73 0.02 -0.05", "O 164 (Ga2Zn) 2.76 -0.25 0.07", "O 108 (Ga3) 2.90 0.10 0.02", "O 93 (Ga3Zn, was Ga2Zn) 3.34 0.13 -0.46", "O 86 (InZn3) 3.38 -0.33 -0.11", "O 162 (Ga2Zn, was InGa2Zn) 3.51 -0.52 -0.74", "O 114 (InGaZn) 3.58 -0.31 -0.23", "O 146 (Ga3, was Ga4) 3.60 0.10 0.05", "O 128 (Ga2Zn) 3.67 -0.38 0.14", "O 169 (InGa2) 3.75 -0.53 0.17", "O 79 (Ga3) 3.93 0.04 -0.04", "Ga 22 (5 O) 3.97 0.17 -0.18"]}, "initial-state_shifts_in_r²SCAN_of_the_cell's_101_O_other_than_a_hydroxyl's": {"mean_change_from_the_perfect_film_of_the_13_within_4_Å_eV": -0.07, "greatest_eV": {"here": 0.97, "at_the_same_sites_in_the_perfect_film": 0.89}, "number_over_+0.8_eV": {"here": 1, "at_the_same_sites_in_the_perfect_film": 3}}, "rough_addition_to_the_shifts_beside_the_defect_if_it_were_alone,_with_no_background_or_free_carriers,_as_a_point_charge_in_the_film's_calculated_static_permittivity_eV": -0.22, "mean_seconds_for_one_hole_on_16_vCPUs,_with_the_last_two_starting_from_r²SCAN's_orbitals": {"the start in PBEsol": 183, "r²SCAN": 293, "LAK": 303, "HSE06": 2143}, "run_times": ["r²SCAN ground state, with core levels and field gradients, in VASP, 2 runs (174 to 175 atoms): 758 to 909 s each on 16 vCPUs (Intel Xeon).", "single points with a core hole in r²SCAN, then LAK, then HSE06, in VASP, 3 runs (175 atoms): 2,702 to 3,154 s each on 16 vCPUs (AMD EPYC, Intel Xeon).", "LAK ground state, with core levels and field gradients, in VASP (175 atoms): 897 s on 16 vCPUs (AMD EPYC).", "HSE06 ground state, with core levels and field gradients, in VASP (175 atoms): 3,444 s on 16 vCPUs (AMD EPYC)."]}